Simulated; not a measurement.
{"formula": "Zr8Co2Pt", "space_group": "C2/m", "property": "optical response and colour of a metal", "method": {"name": "r²SCAN", "program": "dft", "known_error": "In our tests on 21 metals, its reflectance near 633 nm missed the measured one by 4 percentage points in the median, but by 19 to 28 in copper, TiN and AuAl₂, and in an earlier test by 38 in VN."}, "notes": ["The spectrum is that of independent particles, without local fields or spin–orbit coupling. The free electrons' damping isn't calculated, but taken as 0.1 eV. The transitions between bands are smeared by 0.1 eV, and their lifetimes, which would smooth peaks and dips, are left out.", "A reflectance is a flat surface's at normal incidence, and the colour is that of its mirror reflection in daylight. They and ε are means over polarisations. The film is free-standing and has that mean ε, and the sunlight is AM1.5G. The sphere is far smaller than the wavelength, and a value for a range is a mean over photon energy.", "The lowest plasmon is taken as the first energy at which ε₁ rises through zero with an ε₂ under 2, or under 5 if that zero is sharp. The strongest peak of energy loss can lie far higher. Over 8 eV ε₁ often grazes zero, so the plasmon can be many eV wide, and another zero could have counted. Its energy hasn't been tested against measurement.", "The remaining notes are on the crystal's structure and ground state.", "r²SCAN puts the magnetic metals Cr, Fe and Co too low in energy beside many of their compounds, so one that has been made can seem unstable, most of all where that element is among its competing phases."], "values": {"unscreened_plasma_energy_of_free_electrons_eV": 2.25, "least_unscreened_plasma_energy_over_polarisations_eV": 2.07, "polarisation_of_plasmon_and_onset": "in the direction in which the crystal conducts best", "lowest_plasmon_eV": 15.71, "interband_onset_eV": null, "reflectance_percent": {"450 nm": 54, "550 nm": 54, "633 nm": 56, "650 nm": 57}, "permittivity_at_633_nm": {"ε1": 0.12, "ε2": 24}, "interband_ε2": {"0.5 eV": 64, "0.75 eV": 57, "1 eV": 46, "1.25 eV": 40, "1.5 eV": 34, "2 eV": 23, "3 eV": 18, "5 eV": 11}, "colour_CIELAB": {"L*": 79, "a*": 1, "b*": 1, "C*": 1}, "sunlight_absorbed_by_an_opaque_piece_percent": 41, "daylight_through_a_10_nm_film_percent": 20, "width_of_hyperbolic_range_eV": 0.0, "absorption_of_a_small_sphere_in_water_um2_per_um3": {"400 to 700 nm": 12, "700 to 1350 nm": 4.0}, "mean_interband_ε2_from_800_to_2500_nm": 48}, "structure": {"cell": {"a": 16.799, "b": 4.637, "c": 6.042, "beta": 110.3}, "sites": [["Zr", "4i", 0.0936, 0, 0.4816], ["Zr", "4i", 0.1788, 0, 0.0145], ["Zr", "4i", 0.2983, 0, 0.6491], ["Zr", "4i", 0.4688, 0, 0.2281], ["Co", "4i", 0.3319, 0, 0.2619], ["Pt", "2a", 0, 0, 0]], "relaxed_in": "r²SCAN", "starting_structure": "a calculated one from the Alexandria database"}, "ground_state": {"method": "r²SCAN", "program": "dft", "energy_above_hull_meV_per_atom": 86, "magnetic_order": "none"}, "notes_on_the_results": {"notes": ["The free electrons' plasma energy is 2.25 eV (2.5 at 21° from c, 2.1 at 41° from a and 2.1 along b). The plasmon is given for light polarised in the direction in which the crystal conducts best. That polarisation's ε₁ first rises through zero at 0.44 eV, but with an ε₂ of 79 that is too damped to count as a plasmon. The lowest zero that is sharp, or has little loss, is the plasmon at 15.71 eV.", "For light polarised in the direction in which the crystal conducts best, the ε₂ of the transitions between bands is already over 1 at 0.3 eV, the lowest energy that is looked at, so no onset is given. A clear window, in which it stays under 1 just above the plasmon, is looked for only where the plasmon lies under 5 eV.", "At 633 nm, by axis, ε is −2.6 + 24i along b, 0.49 + 24i at 5° from c and 2.4 + 24i nearly perpendicular to the bc plane. Depending on the polarisation, the reflectance runs from 55 to 58%, a contrast of 3 points.", "The absorption of a small sphere of it in water has no strong, clear peak between 0.5 and 5 eV, but rises to 50 μm² per μm³ by 5 eV. The sphere's plasmon needs ε₁ near −3.5 and a small ε₂.", "From 1.30 eV to 2.14 eV, ε₁ is negative for one polarisation and positive for another, and that is the widest of several such stretches. But to count as hyperbolic it has to be larger in size than ε₂ in both, and no such range is 0.05 eV wide. Within that stretch it comes nearest at 1.97 eV, where ε is −2.4 + 23i along b and 2.4 + 24i nearly perpendicular to the bc plane."]}, "run_times": {"this_property": ["r²SCAN single point with independent-particle optics (11 atoms, 288 k-points, 144-point k-mesh for the optics, 194 bands, k·p interpolation between the k-points): 32 s on 16 vCPUs (AMD EPYC)."]}}